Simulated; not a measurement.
{"formula": "Sc2Mn3RhSi4", "space_group": "P-4m2", "property": "orbital make-up of the electronic states", "method": {"name": "r²SCAN, with Löwdin's projections of the states", "program": "our DFT code", "known_error": "In our tests on 61 crystals, our DFT code and VASP agreed within 0.05 eV on a centre and 1 point on a share nine times in ten, but another choice of orbitals often changes a share by 10 to 60% of itself, and typically moves a centre by 0.1 eV, or by 0.3 for an early metal's d and 0.7 for a metal's p."}, "notes": ["Our DFT code projects the states on free atoms' orbitals, made orthogonal by Löwdin's method, and our own script averages over energy, so counts and shares are approximate.", "A shell's centre is the mean energy of the middle 80% of its filled states, over all its element's atoms, and its marks are the means around their 10% and 90% points. Its count includes its share of the bonds, so a formally empty shell has one too.", "Energies are from the Fermi level, and states are counted down to −12 eV, or −17 for Sc 3d and Si 3p. A shell may have gaps between its marks, so its centre is a mean and needn't be a level. Weight in a distant band can pull a mark far out, and the centre too.", "Densities of states are of both spins, and are converged to about 5%, except beside narrow peaks and in dips. Those at the Fermi level are averaged over about 0.1 eV, so beside a steep edge they take in its tail.", "The rest of the states lies in shells that aren't named, such as most elements' outer s, or in no orbital, as between the atoms. Most metals' empty p shells aren't projected on, so their neighbours' counts and shares take in part of that weight.", "The d shell of Sc is wide enough to take in part of the neighbours' states, so its weight in the filled states and at the Fermi level can be too high.", "The remaining notes are on the crystal's structure and ground state.", "r²SCAN can give a metal moments that are too large, or that the real one lacks, and can choose the wrong order."], "values": {"filled_shells": {"Sc 3d": {"electrons_per_atom": 1.9, "centre_eV": -2.22, "lower_mark_eV": -6.6, "upper_mark_eV": -0.4}, "Mn 3d": {"electrons_per_atom": 5.9, "centre_eV": -2.43, "lower_mark_eV": -4.6, "upper_mark_eV": -0.8}, "Rh 4d": {"electrons_per_atom": 8.4, "centre_eV": -3.63, "lower_mark_eV": -5.7, "upper_mark_eV": -1.6}, "Si 3p": {"electrons_per_atom": 3.1, "centre_eV": -3.79, "lower_mark_eV": -6.7, "upper_mark_eV": -1.4}}, "states_at_the_fermi_level_per_eV_per_atom": 0.35, "mean_states_per_eV_per_atom_in_ranges_from_the_fermi_level": {"−1.5 to 0 eV": 0.59, "−0.3 to 0 eV": 0.36, "0 to 0.3 eV": 0.39, "0 to 1.5 eV": 0.64}, "shares_at_the_fermi_level_percent": {"Mn 3d": 44, "Sc 3d": 25, "Si 3p": 12, "Rh 4d": 10, "the rest": 9}, "states_at_the_fermi_level_per_eV_per_atom_of_its_element": {"Sc 3d": 0.43, "Mn 3d": 0.51, "Rh 4d": 0.35, "Si 3p": 0.11}}, "structure": {"cell": {"a": 3.804, "c": 10.345}, "sites": [["Sc", "2g", 0, 0.5, 0.2462], ["Mn", "1a", 0, 0, 0], ["Mn", "1b", 0.5, 0.5, 0], ["Mn", "1c", 0.5, 0.5, 0.5], ["Rh", "1d", 0, 0, 0.5], ["Si", "2g", 0, 0.5, 0.6392], ["Si", "2g", 0, 0.5, 0.8649]], "relaxed_in": "r²SCAN", "starting_structure": "a calculated one, made by putting other elements into a structure from the Materials Project or the Crystallography Open Database and relaxing it with the learned potential PET-OMat"}, "ground_state": {"method": "r²SCAN", "program": "our DFT code", "energy_above_hull_meV_per_atom": 25, "magnetic_order": "ferrimagnetic"}, "notes_on_the_results": {"notes": ["Within 1.5 eV of the Fermi level the density of states, per eV and atom and averaged over about 0.1 eV, is highest (0.92) at −1.45 eV. Within 1.5 eV of the Fermi level it is lowest (0.34) at −0.05 eV."]}, "run_times": {"this_property": ["Our DFT code, r²SCAN single point with density of states (10 atoms, 324 k-points, 2,023-point k-mesh for the density of states, spin-polarised): 77 s on 16 vCPUs (AMD EPYC)."]}}